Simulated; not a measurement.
{"property": "capture of carriers at a defect's level", "host": "4H-SiC", "formula": "SiC", "space_group": "P6_3mc", "defect": "B on a site of Si next to Be on a site of Si", "symbol": "B_Si–Be_Si", "level": "(-2/-3)", "lies_on": "the hexagonal site of Si and the hexagonal site of Si", "series": ["Capture at the levels of B_Si–Be_Si in 4H-SiC", "Capture at the (-2/-3) level of B_Si in 4H-SiC, alone and with a neighbouring defect", "Capture at the (-2/-3) level of Be_Si in 4H-SiC, alone and with a neighbouring defect"], "method": "Every value is calculated by DFT, and not measured, in our plane-wave PAW DFT code. Each is under its method's name: the screened hybrid HSE06; DD-r²SCAN, which is r²SCAN with a share of 1/ε∞ = 0.151 of unscreened exact exchange; the middle-range hybrid HISS; or plain r²SCAN, whose gap is too narrow. The cell has 160 sites, on r²SCAN's lattice, with a shifted 2×2×2 k-mesh and smooth cutoffs centred on 390 eV (HSE06, DD-r²SCAN, HISS and r²SCAN). Each charge's start came from a search of many sites, shapes and spins in r²SCAN and HSE06, on an earlier build. HSE06 relaxed those starts. To find two states that a downhill path joins, one charge's structure is then given the other charge and relaxed. Each method relaxed both states at those spins, and followed each along the line through the minima, with closed shells kept unpolarised. Lower electronic states were searched for at both minima's structures, and not at the other points. The points take a looser SCF tolerance than the default, which moved a test's energy by under 0.2 meV. Where the carrier leaves its orbital on the defect, the difference of the two curves is extended as a straight line. Levels have Kumagai and Oba's correction (Phys. Rev. B 89, 195205), and count from that method's own band edges. The ions beyond the cell are added, as a second vibration that a point charge displaces, to the relaxation energies, Huang–Rhys factors, light, barriers and cross-sections. Cross-sections follow Alkauskas, Yan and Van de Walle (Phys. Rev. B 90, 075202), on each method's anharmonic curves. All take HSE06's electron–phonon coupling with the bands within 26 meV of the edge, uncorrected for the cell's charge, and a point charge's Sommerfeld factor at HSE06's harmonic mean mass. That analysis is by our own code. There is no spin–orbit coupling, dispersion term, vibrational entropy or narrowing of the gap by vibrations.", "lab_check": {"result": "This kind missed most of the marks that were set before it was compared with measurements. Only its levels passed. The figures are HSE06's, mostly for Si, Ge and GaN, and no gate oxide or silicon nitride was checked.", "levels": "Passed in HSE06 and DD-r²SCAN, and missed in the other two. 55 of 57 were found, and missed by 0.13 eV on average (10% of the gap), and by up to 0.67. DD-r²SCAN's missed by 0.13, HISS's by 0.18 and r²SCAN's by 0.28. Differences within a host missed by 0.14 eV, which is 90% of their mean size, though those over 0.2 eV had the right sign in 93% of pairs. The only three in oxides (Ga₂O₃ and ZnO) were all about 0.4 eV too shallow (34 to 71% of their depth). HSE06's gaps of GaN and AlN are 8% too narrow, and the other hybrids' 5 to 16% too wide. Oxides' gaps may be further off.", "relaxation_energies": "Missed. 20 were too large by 0.17 eV on average (53% of the measured mean), as an offset and not a factor, and the other hybrids' were larger still. In GaN about 0.07 eV of that comes from how the measured ones are defined. Changes within a host were good to 28%, and those over 0.1 eV had the right sign in 96% of pairs. Ten phonon energies were 37% too low, largely as they leave out the ions beyond the cell.", "light": "Missed. All 16 energies were too low, by 0.45 eV on average (17%; DD-r²SCAN's missed by 12% and HISS's by 11%) and by up to 1.3 in ZnO, though changes over 0.2 eV within a host all had the right sign. Ten widths in GaN were within 11% on average, but their order was unreliable.", "cross_sections": "Missed badly. 30 of 44 got a value. The 16 that release under three times their relaxation energy were off by a median factor of 10, and by up to 10⁵. The other 14 were off by a median factor of about 6,000, and by up to 10¹⁰ or more, nearly all too low, as were all 7 at attractive centres.", "barriers": "Missed. The cross-sections' own had a value for only 11, which missed by 0.02 eV on average, or as much as their size. Of the 16 classical barriers on the curves, 8 were under 0.1 eV, and the rest were 0.12 to 2.3 eV. So a high barrier or a small cross-section here doesn't show that the real capture is slow."}, "known_error": "A random sample, of 69 levels of 25 defects, was repeated in HSE06 in a cell about twice as large, at one k-point. In gaps over 2 eV the levels moved by 0.3% of the gap on average, the relaxation energies by 1.5% of their mean and the barriers by 5% of theirs. In narrower gaps those were 1.3%, 7% and 27%, the last mostly in a few cases. Cross-sections typically moved under twofold, but at worst by over 10⁵ (in Ge). By the later, fuller set of those repeats, about one in nine distances between the minima, and one in seven Huang–Rhys factors, moved by 10% or more. Searching 26 crossings in all coordinates changed their barriers by about 20% of their mean, and lowered 5 by over 0.1 eV. In a small cell, VASP's HSE06 repeated 172 sums of the two relaxation energies to 0.3% of their mean in the wider gaps, and to 0.5% in the narrower. In one more it ended in another electronic state, and was 55% higher. A barrier that rests on an extended curve is rough. Searching 61 defects again, with three times the random moves, found a lower state at 7 of their 183 stable charges (4%).", "definitions": "Q is the mass-weighted distance along the straight line from the higher charge's minimum (x = 0) to the lower's (x = 1). A charge's relaxation energy is its energy at the other's structure above its own minimum. Its phonon energy is from the cell's curvature along Q about that minimum, and its Huang–Rhys factor counts the phonons in its relaxation. A barrier on the curves is the least classical energy at which the two states meet, with the carrier at its band's edge. Tunnelling or a crossing off the line can make a real activation energy far lower, and a repulsive centre's field adds to it. Marcus's is (released − λ)²/4λ, for the mean relaxation energy λ, where the two are within twofold. A capture is inverted if it releases more than the final charge's relaxation energy. Light's energies are vertical ones, between the level and that band's edge. They're given where they lie in the gap and both charges keep the carrier on the defect, and don't show that it glows. A width is at half height, for a Gaussian. It takes one vibration along the line for all those in the cell, and so is narrower than they would give wherever soft and stiff ones both take part. A cross-section is for direct capture by many phonons alone, into one final structure, and is the coefficient over √(3kT/m), with the density-of-states mass. It leaves out capture through excited or hydrogen-like states, other vibrations, Auger capture and light, so a real one can be far larger. The carrier is taken to be in its band, though many oxides trap holes by themselves. A host's atom between the sites, with an empty site beside it, has sometimes just swung aside by about 1 Å, with its bonds whole. A small v is a vacancy.", "band_gap_eV": {"HSE06": 3.14, "DD-r²SCAN": 3.5, "HISS": 3.68, "r²SCAN": 2.61}, "level_above_valence_band_eV": {"HSE06": 2.02, "DD-r²SCAN": 2.21, "HISS": 2.42, "r²SCAN": 1.67}, "distance_between_the_minima_u½Å": {"HSE06": 1.22, "DD-r²SCAN": 1.25, "HISS": 1.34, "r²SCAN": 1.16}, "longest_move_of_an_atom_Å": {"HSE06": 0.27, "DD-r²SCAN": 0.29, "HISS": 0.31, "r²SCAN": 0.26}, "part_of_each_relaxation_energy_from_ions_beyond_the_cell_eV": 0.09, "states": [{"charge": -2, "net_spin_μB": 1, "structure_in_HSE06": "One B lies on a 4-fold site of Si, with 4 C at 1.67 to 1.79 Å. One Be lies on a 4-fold site of Si, with 4 C at 1.82 to 2.36 Å. Those two atoms are 3.27 Å apart.", "relaxation_energy_eV": {"HSE06": 0.66, "DD-r²SCAN": 0.71, "HISS": 0.84, "r²SCAN": 0.55}, "phonon_energy_meV": {"HSE06": 56, "DD-r²SCAN": 57, "HISS": 58, "r²SCAN": 55}, "Huang_Rhys_factor": {"HSE06": 11.0, "DD-r²SCAN": 12.0, "HISS": 14.0, "r²SCAN": 9.2}}, {"charge": -3, "net_spin_μB": 0, "structure_in_HSE06": "One B lies on a 4-fold site of Si, with 4 C at 1.70 to 1.79 Å. One Be lies on a 4-fold site of Si, with 4 C at 1.90 to 1.93 Å. Those two atoms are 3.00 Å apart.", "relaxation_energy_eV": {"HSE06": 0.81, "DD-r²SCAN": 0.85, "HISS": 0.94, "r²SCAN": 0.75}, "phonon_energy_meV": {"HSE06": 76, "DD-r²SCAN": 76, "HISS": 76, "r²SCAN": 76}, "Huang_Rhys_factor": {"HSE06": 10.0, "DD-r²SCAN": 11.0, "HISS": 12.0, "r²SCAN": 9.5}}], "electron_capture": {"reaction": "B_Si–Be_Si(-2) + e⁻ → B_Si–Be_Si(-3)", "centre": "repulsive", "energy_released_eV": {"HSE06": 1.12, "DD-r²SCAN": 1.29, "HISS": 1.26, "r²SCAN": 0.93}, "barrier_on_the_curves_eV": {"HSE06": 0.03, "DD-r²SCAN": 0.06, "HISS": 0.03, "r²SCAN": 0.01}, "Marcus's_barrier_eV": {"HSE06": 0.05, "DD-r²SCAN": 0.08, "HISS": 0.04, "r²SCAN": 0.03}, "emitted_light_eV": {"HSE06": 0.31, "DD-r²SCAN": 0.44, "HISS": 0.33, "r²SCAN": 0.18}, "absorbed_light_that_frees_the_carrier_eV": {"HSE06": 1.78, "DD-r²SCAN": 2.0, "HISS": 2.1, "r²SCAN": 1.49}, "direct_multiphonon_cross_section_at_300_K_cm²": {"HSE06": 2.7e-19, "DD-r²SCAN": 1.6e-19, "HISS": 3e-19, "r²SCAN": 3.7e-19}, "its_range_among_the_hybrids_in_decades": 0.3, "in_HSE06": {"coupling_eV_per_u½Å": 0.026, "coupling_taken_at": "B_Si–Be_Si(-3)", "Sommerfeld_factor_at_300_K": 0.00034, "coefficient_at_300_K_cm³_per_s": 5.4e-12, "cross_section_cm²": {"150 K": 2.2e-20, "450 K": 8.9e-19}, "its_activation_energy_near_300_K_eV": 0.08}}, "hole_capture": {"reaction": "B_Si–Be_Si(-3) + h⁺ → B_Si–Be_Si(-2)", "centre": "attractive", "energy_released_eV": {"HSE06": 2.02, "DD-r²SCAN": 2.21, "HISS": 2.42, "r²SCAN": 1.67}, "barrier_rests_on_an_extended_curve_in": "HSE06, DD-r²SCAN, HISS and r²SCAN", "Marcus's_barrier_eV": {"HSE06": 0.56, "DD-r²SCAN": 0.65, "HISS": 0.66, "r²SCAN": 0.4}, "emitted_light_eV": {"HSE06": 1.36, "DD-r²SCAN": 1.5, "HISS": 1.58, "r²SCAN": 1.12}, "its_width_at_0_K_eV": {"HSE06": 0.45, "DD-r²SCAN": 0.46, "HISS": 0.52, "r²SCAN": 0.38}, "absorbed_light_that_frees_the_carrier_eV": {"HSE06": 2.83, "DD-r²SCAN": 3.06, "HISS": 3.35, "r²SCAN": 2.43}, "doubts_on_the_cross_section": "In HSE06 the capture releases over three times its relaxation energy, where one vibration gives far too little, and other routes usually take over. An attractive centre often captures much faster through its hydrogen-like states.", "direct_multiphonon_cross_section_at_300_K_cm²": {"HSE06": 9.9e-18, "DD-r²SCAN": 1.5e-18, "HISS": 3.9e-18, "r²SCAN": 4.4e-17}, "its_range_among_the_hybrids_in_decades": 0.8, "in_HSE06": {"coupling_eV_per_u½Å": 0.14, "coupling_taken_at": "B_Si–Be_Si(-2)", "Sommerfeld_factor_at_300_K": 40.0, "coefficient_at_300_K_cm³_per_s": 9.1e-11, "cross_section_cm²": {"150 K": 1.4e-17, "450 K": 1.3e-17}, "its_activation_energy_near_300_K_eV": 0.0}}, "agreement_between_methods": {"the_level_lies": {"in the gap's upper half": "HSE06, DD-r²SCAN, HISS and r²SCAN"}, "the_lower_barrier_on_the_curves_is": {"the electron's": "HSE06, DD-r²SCAN, HISS and r²SCAN"}, "the_electron's_capture_is": {"inverted": "HSE06, DD-r²SCAN, HISS and r²SCAN"}, "the_hole's_capture_is": {"inverted": "HSE06, DD-r²SCAN, HISS and r²SCAN"}, "range_of_λ_among_the_hybrids_as_percent_of_its_mean": 19}, "atoms_in_HSE06": {"orbital_that_takes_the_carrier": "By Löwdin's projections at x = 0.5 and one k-point, which can make like atoms differ, it has 53% on C1 (mostly p), 6% on C4 (mostly p) and 5% on Be1 (mostly p), and 3% on the half of the atoms that is furthest from the defect.", "bonds_and_near_distances_that_change_most_Å_from_-2_to_-3": ["C1–Be1 2.359 → 1.902", "C7–Be1 1.829 → 1.934", "C6–Be1 1.824 → 1.913", "C5–Be1 1.816 → 1.897", "C1–Si2 1.871 → 1.836", "Si1–C1 1.873 → 1.838"], "columns": "atom | place at x = 0, in Å from the defect's middle | move to x = 1, in Å | moments at x = 0 and 1, in μB | Bader charges likewise", "nearest_atoms": ["B1 | 1.64 -0.05 -0.04 | -0.03 -0.03 -0.02 | 0.02 0.00 | 1.76 1.72", "Be1 | -1.64 0.05 0.04 | 0.24 -0.11 -0.08 | 0.06 0.00 | 1.65 1.65", "C1 | 0.38 -0.95 -0.67 | -0.16 0.07 0.05 | 0.49 0.00 | -2.21 -2.71", "C2 | 1.63 1.60 -0.63 | 0.00 0.00 0.00 | 0.01 0.00 | -2.70 -2.70", "C3 | 1.63 -0.06 1.73 | 0.00 0.00 0.00 | 0.01 0.00 | -2.69 -2.69", "C4 | 3.09 -0.91 -0.64 | -0.01 0.00 0.00 | 0.06 0.00 | -2.65 -2.71", "C5 | -1.45 1.71 -0.68 | 0.00 0.01 0.00 | 0.03 0.00 | -2.89 -2.88", "C7 | -2.99 -0.95 -0.67 | 0.00 -0.01 0.00 | 0.02 0.00 | -2.89 -2.87", "Si1 | 0.11 -0.92 -2.53 | 0.00 -0.01 0.07 | 0.04 0.00 | 2.85 2.83", "Si2 | 0.11 -2.69 -0.03 | 0.00 0.06 -0.03 | 0.05 0.00 | 2.84 2.83"]}, "curves_in_HSE06": {"columns": "x | Q in u½Å | the cell's energy in eV above its own minimum, of B_Si–Be_Si(-2) | of B_Si–Be_Si(-3). Brackets mark a point that the curve leaves out, as one charge's electrons are changing their state there or before it, and a dash one that wasn't obtained.", "points": ["-2.15 | -2.62 | 2.596 | (5.044)", "-1.58 | -1.92 | 1.401 | 3.635", "-1.04 | -1.26 | 0.602 | 2.455", "-0.50 | -0.61 | 0.139 | 1.462", "0.00 | 0.00 | 0.000 | 0.725", "0.25 | 0.30 | 0.035 | 0.436", "0.50 | 0.61 | 0.139 | 0.209", "0.75 | 0.91 | 0.317 | 0.057", "1.00 | 1.22 | 0.572 | 0.000", "1.40 | 1.70 | (0.995) | 0.197", "1.68 | 2.04 | – | 0.656", "1.93 | 2.35 | – | 1.465", "2.16 | 2.63 | – | 2.678"]}, "host_crystal": {"primitive_cell_Å": ["3.0779 0.0000 0.0000", "-1.5390 2.6655 0.0000", "0.0000 0.0000 10.0772"], "supercell_matrix": [[0, 4, 0], [2, -1, -1], [-5, -2, 0]], "nearest_image_Å": 12.3, "means_over_directions_in_r²SCAN": {"optical_permittivity": 6.64, "static_permittivity": 10.0, "mean_longitudinal_optical_phonon_meV": 121}, "masses_of_one_band_and_valley_in_HSE06": {"electron": {"density_of_states": 0.35, "harmonic_mean": 0.34}, "hole": {"density_of_states": 1.6, "harmonic_mean": 0.68}}}, "notes_on_the_results": {"notes_with_values_in_HSE06_unless_they_name_another_method": ["In the search for starts this pair at -2 and -3 lay above its separated parts at every Fermi level, so there it isn't bound, and would last only while they can't move."]}, "run_times": ["HSE06 relaxation and search for lower electronic states in our DFT code, 3 runs (160 atoms): 19 to 26 s each on one H100.", "HSE06 in our DFT code: both charges' relaxations, the points of both curves, and the searches for lower electronic states (160 atoms): 182 s on one H100.", "HSE06 relaxation of the perfect supercell, and band edges in the primitive cell, in our DFT code (160 atoms): 12 s on one H200.", "HSE06 electron–phonon couplings with the band edges in our DFT code (160 atoms): 104 s on one H100.", "DD-r²SCAN in our DFT code: both charges' relaxations, the points of both curves, and the searches for lower electronic states (160 atoms): 181 s on one H100.", "DD-r²SCAN relaxation of the perfect supercell, and band edges in the primitive cell, in our DFT code (160 atoms): 15 s on one H100.", "HISS in our DFT code: both charges' relaxations, the points of both curves, and the searches for lower electronic states (160 atoms): 189 s on one H100.", "HISS relaxation of the perfect supercell, and band edges in the primitive cell, in our DFT code (160 atoms): 33 s on one H200.", "r²SCAN in our DFT code: both charges' relaxations, the points of both curves, and the searches for lower electronic states (160 atoms): 814 s on 32 vCPUs (AMD EPYC 9755).", "r²SCAN relaxation of the perfect supercell, and band edges in the primitive cell, in our DFT code (160 atoms): 17 s on 32 vCPUs (AMD EPYC)."]}